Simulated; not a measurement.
{"formula": "RbNaTlBi", "space_group": "R3m", "property": "refractive index and optical absorption", "method": {"name": "r²SCAN+rVV10 by independent particles, moved to HSE06's gap, without excitons, local fields, phonons or spin–orbit coupling", "program": "dft", "known_error": "In our test on PbTe, whose gap spin–orbit coupling nearly closes, this method falsely made it a solar cell of 28% efficiency."}, "notes": ["The onsets share the error of HSE06's gap. In our tests on 56 compounds of Tl, Pb or Bi, HSE06 without spin–orbit coupling missed the measured gap by 0.5 eV on average, and was usually too wide.", "Coordinates of k are in the reciprocal axes of the conventional cell.", "The remaining notes are on the crystal's structure and ground state.", "The ground state's two gaps alone don't show whether spin–orbit coupling has inverted the bands.", "Without spin–orbit coupling, the gap in r²SCAN+rVV10 of a compound of Pb, Bi or Po can be far wider than the real one, as it is in PbTe and Bi₂Te₃.", "With spin–orbit coupling a gap in r²SCAN+rVV10 is usually too narrow, unless the bands are inverted, so it needn't be nearer the real one than the gap without."], "caution": "Some of these results are doubtful; see the notes after them.", "values": {"refractive_index_at_long_wavelengths": 3.54, "electronic_permittivity": 12.5, "refractive_index_at_589_nm": 4.05, "refractive_index_at_589_nm_by_polarisation": {"across c": 4.36, "along c": 3.41}, "birefringence_at_long_wavelengths": 0.559, "birefringence_at_589_nm": 0.95, "abbe_number": null, "onset_of_direct_absorption_at_1_per_μm_eV": 1.11, "onset_above_band_gap_eV": 0.4, "onset_of_direct_absorption_at_10_per_μm_eV": 1.2, "direct_absorption_at_589_nm_per_μm": 37, "efficiency_of_an_ideal_solar_cell_0.5_μm_thick_by_direct_absorption_percent": 17.2}, "structure": {"cell": {"a": 5.275, "c": 18.798}, "sites": [["Rb", "3a", 0, 0, 0], ["Na", "3a", 0, 0, 0.4776], ["Tl", "3a", 0, 0, 0.2143], ["Bi", "3a", 0, 0, 0.795]], "relaxed_in": "r²SCAN+rVV10", "starting_structure": "a calculated one from the Alexandria database"}, "ground_state": {"method": "r²SCAN+rVV10", "program": "dft", "energy_above_hull_meV_per_atom": 28, "magnetic_order": "none"}, "notes_on_the_results": {"notes": ["Spin–orbit coupling takes much of HSE06's gap, so this spectrum, which lacks it, may be far from the real one.", "Every transition is moved up by 0.14 eV, which makes the least direct gap 1.11 eV, as in HSE06. The band gap in HSE06 is 0.71 eV, and without phonons nothing is absorbed between the two.", "The transition across r²SCAN+rVV10's least direct gap, at a point near k = (0.22, 0, 0.77), is allowed: its Kane energy 2|p|²/m is 1.17 eV, as a mean over polarisations (0.68 across c and 2.1 along c).", "Up to 8 eV, the mean ε₂, smoothed by 0.1 eV, has peaks of 10 at 1.3 eV, 22 at 2.5 eV and 3.0 at 5.3 eV.", "Light of 589 nm lies above the direct gap, so the index there is the real part of a complex one, which we haven't tested and which can change fast with the wavelength. The mean index doesn't rise from 656 nm to 486, where it is 3.93 and 3.41, so it has no Abbe number.", "Sunlight (AM1.5G) offers 60.2 mA/cm² above the band gap of 0.71 eV, of which a film 500 nm thick on a mirror, with no reflection at its front, absorbs 44.0 by direct transitions. With only the radiative loss of a perfect absorber with that gap, a film's efficiency would be 17.2%. With so indirect a gap a real film also absorbs with a phonon's help, as silicon does, and could be far more efficient.", "Spin–orbit coupling, which is left out, narrows the least direct gap by 0.77 eV, and may move the onsets by as much. A solar cell's efficiency could be far from this one.", "Spin–orbit coupling may invert these bands, which would make this spectrum's edge false."]}, "run_times": {"this_property": ["HSE06 single point with band energies (4 atoms, 108 k-points, bands at 5 k-points): 34 s on 16 vCPUs (Intel Xeon).", "r²SCAN+rVV10 single point with independent-particle optics (4 atoms, 245 k-points, 50 bands, k·p interpolation between the k-points): 67 s on 4 vCPUs (Intel Xeon).", "r²SCAN+rVV10 single point with independent-particle optics (4 atoms, 245 k-points, 1 k-point for the optics, 8 empty bands): 20 s on 4 vCPUs (Intel Xeon).", "Together these used 15 vCPU-minutes."]}}